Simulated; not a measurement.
{"formula": "CuCo(SO4)2", "space_group": "P2_1/c", "property": "refractive index and optical absorption", "method": {"name": "r²SCAN+U by independent particles, moved to HSE06's gap, without excitons, local fields, phonons or spin–orbit coupling", "program": "dft", "known_error": "We have no test on magnets, and in our tests on 54 other crystals with direct gaps over 1.2 eV, it missed the refractive index measured below the gap by 3% on average."}, "notes": ["The onsets share the error of HSE06's gap. In our tests on 44 magnetic insulators of 3d metals, HSE06 missed the measured gap, mostly an edge of absorption, by 0.7 eV on average, and was usually too wide.", "Coordinates of k are in the reciprocal axes of the conventional cell.", "The remaining notes are on the crystal's structure and ground state.", "r²SCAN+U can choose the wrong magnetic order, or give one to a crystal that really has none."], "caution": "Some of these results are doubtful; see the notes after them.", "values": {"refractive_index_at_long_wavelengths": 1.75, "electronic_permittivity": 3.06, "refractive_index_at_589_nm": 1.79, "refractive_index_at_589_nm_by_polarisation": {"nearly perpendicular to the bc plane": 1.73, "along b": 1.78, "at 3° from c": 1.86}, "birefringence_at_long_wavelengths": 0.093, "birefringence_at_589_nm": 0.128, "abbe_number": 20, "onset_of_direct_absorption_at_1_per_μm_eV": 3.28, "onset_above_band_gap_eV": 0.06, "onset_of_direct_absorption_at_10_per_μm_eV": 3.56, "direct_absorption_at_589_nm_per_μm": 0, "efficiency_of_an_ideal_solar_cell_0.5_μm_thick_by_direct_absorption_percent": 2.4}, "structure": {"cell": {"a": 4.843, "b": 8.45, "c": 7.97, "beta": 122.2}, "sites": [["Cu", "2a", 0, 0, 0], ["Co", "2d", 0.5, 0, 0.5], ["S", "4e", 0.1903, 0.1828, 0.7283], ["O", "4e", 0.1201, 0.6365, 0.9486], ["O", "4e", 0.1873, 0.1379, 0.2412], ["O", "4e", 0.2355, 0.1231, 0.915], ["O", "4e", 0.4685, 0.1316, 0.716]], "relaxed_in": "r²SCAN+U (U = 2.3 eV on Co)", "starting_structure": "a guess, made by putting other elements into another crystal's structure, and relaxing or resizing it with learned potentials"}, "ground_state": {"method": "r²SCAN+U", "program": "dft", "energy_above_hull_meV_per_atom": 0, "magnetic_order": "antiferromagnetic"}, "notes_on_the_results": {"notes": ["Every transition is moved up by 1.80 eV, which makes the least direct gap 3.23 eV, as in HSE06. That is also its band gap, to within 0.02 eV.", "The transition across r²SCAN+U's least direct gap, at the zone-boundary point k = (0.5, 0.5, −0.5), is forbidden or nearly so: its Kane energy 2|p|²/m is under 0.01 eV. No transition at that point up to 3.0 eV higher has a mean Kane energy of 1 eV.", "Some polarisation reaches 1 per μm at 3.25 eV, and at 3.39 eV all of them do, a spread of 0.13 eV. The first polarisation lies at 12° from c and the last at 48° from a, 87° apart.", "Up to 10 eV, the mean ε₂, smoothed, has peaks of 1.1 at 3.6 eV, 1.3 at 4.4 eV and 0.70 at 7.8 eV.", "The shift exceeds the gap that it corrects, so the strength of the absorption near the edge is uncertain. Where that absorption is strong, the index is uncertain too, even at long wavelengths. In a magnet one shift for all transitions is crude, and those within an ion's own shell, which colour many such crystals, are missing.", "The remaining notes are on the crystal's structure and ground state.", "The crystal has moments on Cu, which has no U, and in our tests on such compounds the gap in r²SCAN+U was typically a third of HSE06's."]}, "run_times": {"this_property": ["HSE06 single point with band energies (24 atoms, 24 k-points, bands at 4 k-points, spin-polarised): 2.1 min on 16 vCPUs (AMD EPYC).", "r²SCAN+U single point with independent-particle optics, 2 runs (24 atoms, 144 k-points, spin-polarised): 2.3 min (1 k-point for the optics, 40 empty bands) and 25 min (74 empty bands) on 16 vCPUs (AMD EPYC).", "Together these used 7.9 vCPU-hours."]}}